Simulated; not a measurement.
{"formula": "C11H13CrNO5S", "space_group": "P-1", "property": "band gap", "method": {"name": "HSE06, without phonons or spin–orbit coupling, but for the values that name the coupling", "program": "dft", "known_error": ""}, "notes": ["Coordinates of k are in the reciprocal axes of the conventional cell."], "structure": {"cell": {"a": 6.687, "b": 8.577, "c": 11.922, "alpha": 71.79, "beta": 86.13, "gamma": 82.76}, "sites": [["N", "2i", 0.1728, 0.3311, 0.3301], ["H", "2i", 0.0321, 0.5552, 0.5749], ["H", "2i", 0.0643, 0.4787, 0.7289], ["H", "2i", 0.073, 0.8012, 0.9074], ["H", "2i", 0.1382, 0.5769, 0.3338], ["H", "2i", 0.1514, 0.8335, 0.7568], ["H", "2i", 0.1522, 0.5477, 0.1181], ["H", "2i", 0.1741, 0.2274, 0.4002], ["H", "2i", 0.2129, 0.6364, 0.8649], ["H", "2i", 0.2041, 0.8451, 0.5676], ["H", "2i", 0.2717, 0.7499, 0.4545], ["H", "2i", 0.3615, 0.4479, 0.0579], ["H", "2i", 0.3984, 0.5611, 0.1548], ["H", "2i", 0.4636, 0.7983, 0.5306], ["Cr", "2i", 0.4282, 0.1342, 0.7704], ["C", "2i", 0.0473, 0.4773, 0.3398], ["C", "2i", 0.1912, 0.77, 0.8481], ["C", "2i", 0.2159, 0.1506, 0.6731], ["C", "2i", 0.2764, 0.2165, 0.8795], ["C", "2i", 0.2951, 0.3261, 0.2382], ["C", "2i", 0.3013, 0.479, 0.1362], ["C", "2i", 0.3122, 0.8362, 0.4969], ["C", "2i", 0.3236, 0.876, 0.1603], ["C", "2i", 0.4114, 0.0173, 0.3134], ["C", "2i", 0.4126, 0.1792, 0.2369], ["C", "2i", 0.4585, 0.3439, 0.6814], ["O", "2i", 0.0948, 0.1695, 0.6032], ["O", "2i", 0.1659, 0.8796, 0.1254], ["O", "2i", 0.1836, 0.2779, 0.9435], ["O", "2i", 0.3036, -0.0004, 0.4137], ["O", "2i", 0.4685, 0.483, 0.6293], ["S", "2i", 0.4196, 0.8384, 0.8813]], "relaxed_in": "r²SCAN+rVV10", "starting_structure": "a measured one from the Crystallography Open Database"}, "values": {"band_gap_eV": 3.16, "gap_type": "direct", "valence_top_at": "zone-boundary point k = (0.5, 0.5, 0.5)", "conduction_bottom_at": "zone-boundary point k = (0.5, 0.5, 0.5)", "least_direct_gap_eV": 3.16, "band_gap_with_spin_orbit_eV": 3.16}, "ground_state": {"method": "r²SCAN+rVV10", "program": "dft", "energy_above_hull_meV_per_atom": 327, "band_gap_eV": 2.29, "magnetic_order": "none"}, "notes_on_the_results": {"notes": ["The valence bands are as high at the zone-boundary point k = (0, 0.5, 0.5), to within 0.01 eV.", "Spin–orbit coupling doesn't change the gap in r²SCAN on this structure, and so is taken not to change HSE06's."]}, "run_times": {"this_property": ["HSE06 single point with band energies (64 atoms, 18 k-points, bands at 6 k-points): 55 s on 32 vCPUs (Intel Xeon).", "r²SCAN single point, 2 runs (64 atoms): 6 s (18 k-points) and 26 s (72 k-points) on 16 vCPUs (AMD EPYC).", "r²SCAN single point with band energies, 2 runs (64 atoms, 18 k-points): 11 s (bands at 24 k-points) and 32 s (bands at 96 k-points) on 16 vCPUs (AMD EPYC).", "r²SCAN+SOC single point with band energies (64 atoms, 18 k-points, with a search for the band edges over many further k-points): 54 s on 16 vCPUs (Intel Xeon).", "Together these used 64 vCPU-minutes.", "Of these, the runs added for a study of the band edges with spin–orbit coupling (methods run: r²SCAN, r²SCAN+SOC) used 34 vCPU-minutes.", "A calculation may also rest on runs that weren't added for it."]}}